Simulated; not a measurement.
{"material": "amorphous Sr₀.₇Hf₀.₃O₁.₃ on InGaSb₂", "family": "amorphous insulators on silicon, germanium and other cubic channels", "design": {"channel": "InGaSb2", "host": "Sr", "guest": "Hf", "share": 0.3, "nitrogen": 0}, "what": "one cell of amorphous Sr₀.₇Hf₀.₃O₁.₃", "formula": "Hf13Sr30O56", "method": "Quenched from the melt with the learned potential PET-MAD, which also gave the vibrations, and relaxed with its cell in r²SCAN (our DFT code). The gap with vibrations is from one snapshot, so its difference from the gap at rest is noisy. A gap is at Γ. It passes over one filled level for every 20 anions, and up to as many empty ones that are spread over fewer than ten atoms. Our DFT code is version 0.2.0, and VASP is version 6.6.1, in our patched build r10. PET-MAD gives forces in two ways, as the gradient of its energy and by a quicker direct prediction, which needn't agree with it. This cell was quenched with the gradient, and the glasses in the method's own check against measurements with the direct forces. The optical permittivity is from r²SCAN in VASP.", "check_against_measurements": {"summary": "This method failed its check, against internal photoemission from one group on 12 channels and photoemission from seven groups on silicon. Between channels, a change in the insulator's conduction edge over the channel's valence edge was 0.68 eV off (root mean square), where 0.5 was allowed and predicting no change gives 0.70. A change of insulator was 0.69 eV off for electrons, against 0.64, and 0.87 for holes, against 0.92. Without silica, both were about twice as far off as predicting no change. Against internal photoemission, the conduction edges of insulators other than silica lay 0.5 eV too low on silicon, on average, and 0.5 eV too high on germanium. Barriers for holes were 0.7 eV too high on average, and Al₂O₃'s and HfO₂'s on silicon 0.9 to 2.3 eV too high. Nine of the alloy channels weren't compared, SiGe among them. The channel's gap, which the barrier for electrons subtracts, is unchecked, as are the density, the permittivity and the bonds.", "properties": {}}, "caveats": ["By our own rule, a cell is partly crystallised if its cations' strongest Bragg peak is over half a perfect crystal's. Glassy ones have 0.15 to 0.4 of it, and some lie between.", "The hybrid's gaps of these glasses can miss those of real films by about 2 eV either way. Silica's is 9.9 eV against a measured 8.9 (Afanas'ev and Stesmans, 2000)."], "quench_ps": 13.8, "partly_crystallised": false, "density_g_cm3": 5.504, "optical_permittivity_zz": 3.272, "gap_ev": {"r2scan": 3.113, "hse06": 4.045, "dielectric_dependent_pbe0": 5.252, "dielectric_dependent_pbe0_with_vibrations": 4.902}, "cations": {"Hf": {"anions_around": 5.077, "median_bond_angstrom": 2.036}, "Sr": {"anions_around": 5.733, "median_bond_angstrom": 2.546}}, "largest_force_left_ev_angstrom": 0.036, "structure_from_learned_potential": {"lattice_angstrom": [[12.088, 0.0, 0.0], [0.0, 12.088, 0.0], [0.0, 0.0, 12.088]], "sites_fractional": [["O", 0.6851, 0.4176, 0.3591], ["Hf", 0.4819, 0.1965, 0.6293], ["Sr", 0.0867, 0.8242, 0.3556], ["Hf", 0.9986, 0.0803, 0.2807], ["O", 0.9926, 0.8169, 0.5407], ["O", 0.7522, 0.0326, 0.4486], ["Sr", 0.7829, 0.1217, 0.0928], ["Hf", 0.9534, 0.5892, 0.1583], ["Hf", 0.8134, 0.4743, 0.6715], ["Sr", 0.708, 0.2355, 0.4377], ["O", 0.3906, 0.2454, 0.2243], ["O", 0.9324, 0.4941, 0.7946], ["Sr", 0.2619, 0.3755, 0.61], ["Sr", 0.125, 0.4169, 0.89], ["O", 0.9179, 0.9376, 0.272], ["O", 0.7692, 0.0562, 0.888], ["O", 0.2498, 0.7301, 0.4122], ["O", 0.4889, 0.3204, 0.7324], ["Sr", 0.4482, 0.7436, 0.4418], ["O", 0.2018, 0.0505, 0.8876], ["Sr", 0.5692, 0.4436, 0.8871], ["Hf", 0.4192, 0.9192, 0.673], ["O", 0.3348, 0.1903, 0.553], ["O", 0.7273, 0.4748, 0.0144], ["O", 0.5795, 0.7548, 0.2631], ["Sr", 0.1798, 0.1172, 0.6805], ["O", 0.9617, 0.9033, 0.9083], ["Sr", 0.2508, 0.6552, 0.1027], ["O", 0.5097, 0.5548, 0.4666], ["Sr", 0.7672, 0.3855, 0.1978], ["O", 0.4074, 0.7579, 0.6471], ["O", 0.0049, 0.459, 0.2602], ["Sr", 0.9807, 0.3437, 0.4363], ["O", 0.8299, 0.343, 0.5804], ["Sr", 0.6112, 0.7209, 0.7697], ["O", 0.8365, 0.7382, 0.7593], ["O", 0.4163, 0.0104, 0.2526], ["Sr", 0.176, 0.5489, 0.3485], ["O", 0.751, 0.3739, 0.8007], ["Sr", 0.0113, 0.8671, 0.0964], ["O", 0.0783, 0.6893, 0.2077], ["Sr", 0.0081, 0.1059, 0.9044], ["Sr", 0.4754, 0.8586, 0.1403], ["O", 0.8057, 0.9325, 0.6662], ["Sr", 0.5645, 0.9997, 0.8993], ["O", 0.2666, 0.9477, 0.6054], ["Hf", 0.5085, 0.1225, 0.172], ["O", 0.24, 0.8576, 0.0542], ["O", 0.4962, 0.9537, 0.5204], ["Hf", 0.8491, 0.7626, 0.5973], ["O", 0.6378, 0.1317, 0.6137], ["O", 0.3163, 0.4909, 0.2094], ["Sr", 0.698, 0.6752, 0.0575], ["O", 0.1304, 0.4426, 0.4953], ["O", 0.5888, 0.9118, 0.7175], ["O", 0.8054, 0.5977, 0.2226], ["O", 0.2021, 0.2865, 0.048], ["O", 0.6233, 0.998, 0.1377], ["O", 0.4313, 0.0835, 0.7442], ["Hf", 0.3307, 0.3553, 0.1196], ["O", 0.4373, 0.1003, 0.0274], ["O", 0.8457, 0.6005, 0.5601], ["O", 0.9082, 0.7047, 0.0433], ["O", 0.3962, 0.8747, 0.8487], ["O", 0.7126, 0.8026, 0.5067], ["Sr", 0.7205, 0.8995, 0.3038], ["Sr", 0.0054, 0.6812, 0.8702], ["Sr", 0.9428, 0.0216, 0.5492], ["Sr", 0.024, 0.3071, 0.1324], ["O", 0.0313, 0.0908, 0.1134], ["Hf", 0.5204, 0.4664, 0.6042], ["Sr", 0.3518, 0.6481, 0.8206], ["O", 0.4291, 0.3669, 0.998], ["Hf", 0.6601, 0.9659, 0.5716], ["O", 0.526, 0.6351, 0.9243], ["Hf", 0.2422, 0.8939, 0.8938], ["O", 0.0358, 0.147, 0.4286], ["Hf", 0.8144, 0.9025, 0.8391], ["Sr", 0.3099, 0.042, 0.4202], ["O", 0.1697, 0.7836, 0.801], ["Sr", 0.4938, 0.4009, 0.3329], ["O", 0.6358, 0.2259, 0.2023], ["O", 0.8899, 0.2137, 0.2545], ["O", 0.5233, 0.3223, 0.5131], ["O", 0.1511, 0.0012, 0.2895], ["O", 0.8906, 0.2678, 0.9777], ["O", 0.1986, 0.5866, 0.9366], ["Sr", 0.1949, 0.7632, 0.6033], ["O", 0.2032, 0.2896, 0.7719], ["O", 0.652, 0.5317, 0.6803], ["O", 0.9794, 0.1193, 0.7109], ["Sr", 0.7035, 0.6075, 0.394], ["Sr", 0.2411, 0.0659, 0.1201], ["Hf", 0.8501, 0.4175, 0.9279], ["O", 0.9753, 0.4781, 0.0298], ["Sr", 0.3515, 0.2167, 0.8801], ["O", 0.3872, 0.5163, 0.677], ["O", 0.6938, 0.8336, 0.9241], ["Sr", 0.7945, 0.1907, 0.7347]]}, "structure_after_r2scan": {"lattice_angstrom": [[11.928, 0.108, -0.262], [0.108, 12.164, -0.152], [-0.262, -0.152, 12.161]], "sites_fractional": [["O", 0.6919, 0.4167, 0.3598], ["Hf", 0.4807, 0.1998, 0.6288], ["Sr", 0.0861, 0.8238, 0.3576], ["Hf", 0.0046, 0.0815, 0.284], ["O", 0.9885, 0.8099, 0.5366], ["O", 0.7467, 0.0276, 0.4503], ["Sr", 0.7886, 0.1177, 0.0967], ["Hf", 0.9551, 0.5896, 0.1584], ["Hf", 0.8108, 0.4737, 0.6734], ["Sr", 0.7061, 0.2338, 0.4388], ["O", 0.3931, 0.2466, 0.221], ["O", 0.9317, 0.4927, 0.7987], ["Sr", 0.2589, 0.375, 0.6119], ["Sr", 0.1238, 0.4165, 0.8885], ["O", 0.9169, 0.945, 0.2697], ["O", 0.7726, 0.0558, 0.8884], ["O", 0.2518, 0.7295, 0.4135], ["O", 0.4835, 0.3277, 0.7278], ["Sr", 0.4522, 0.745, 0.4437], ["O", 0.1994, 0.0514, 0.8841], ["Sr", 0.5649, 0.4457, 0.8866], ["Hf", 0.4189, 0.9228, 0.6751], ["O", 0.3313, 0.1901, 0.5511], ["O", 0.729, 0.478, 0.0169], ["O", 0.5747, 0.754, 0.2577], ["Sr", 0.1712, 0.121, 0.6722], ["O", 0.9652, 0.9002, 0.9096], ["Sr", 0.256, 0.6542, 0.1057], ["O", 0.5083, 0.5536, 0.4653], ["Sr", 0.7705, 0.3847, 0.1989], ["O", 0.4134, 0.7611, 0.6506], ["O", 0.004, 0.4596, 0.2598], ["Sr", 0.9757, 0.3475, 0.4354], ["O", 0.8288, 0.3418, 0.5828], ["Sr", 0.6076, 0.7217, 0.7703], ["O", 0.8359, 0.7387, 0.7583], ["O", 0.4212, 0.0146, 0.2537], ["Sr", 0.1795, 0.5467, 0.3503], ["O", 0.7475, 0.3769, 0.7999], ["Sr", 0.0143, 0.8661, 0.0986], ["O", 0.0832, 0.6873, 0.2094], ["Sr", 0.0041, 0.1025, 0.9053], ["Sr", 0.4703, 0.8621, 0.1347], ["O", 0.8081, 0.9295, 0.6647], ["Sr", 0.5682, 0.9999, 0.9042], ["O", 0.2621, 0.9468, 0.6066], ["Hf", 0.5124, 0.1211, 0.1741], ["O", 0.2437, 0.8586, 0.0494], ["O", 0.4897, 0.9503, 0.5219], ["Hf", 0.8468, 0.7604, 0.5972], ["O", 0.6366, 0.1308, 0.6119], ["O", 0.3169, 0.4881, 0.2071], ["Sr", 0.696, 0.6794, 0.0587], ["O", 0.1263, 0.4492, 0.4957], ["O", 0.5939, 0.9142, 0.719], ["O", 0.8089, 0.6067, 0.2252], ["O", 0.2025, 0.2843, 0.0419], ["O", 0.6265, 0.9958, 0.1363], ["O", 0.4364, 0.0885, 0.7429], ["Hf", 0.3335, 0.3538, 0.1148], ["O", 0.4354, 0.0978, 0.0296], ["O", 0.8394, 0.5974, 0.5643], ["O", 0.9097, 0.7027, 0.0429], ["O", 0.3958, 0.882, 0.8485], ["O", 0.7061, 0.8001, 0.505], ["Sr", 0.7198, 0.8958, 0.3024], ["Sr", 0.0079, 0.6809, 0.8715], ["Sr", 0.9383, 0.0169, 0.548], ["Sr", 0.0282, 0.3063, 0.1329], ["O", 0.0307, 0.0922, 0.1157], ["Hf", 0.5151, 0.4687, 0.6024], ["Sr", 0.348, 0.6502, 0.8206], ["O", 0.4331, 0.3631, 0.9978], ["Hf", 0.6572, 0.9642, 0.5717], ["O", 0.5252, 0.6385, 0.9243], ["Hf", 0.24, 0.8959, 0.8907], ["O", 0.042, 0.1397, 0.4373], ["Hf", 0.814, 0.9005, 0.8373], ["Sr", 0.3124, 0.037, 0.4216], ["O", 0.1709, 0.7806, 0.7978], ["Sr", 0.4965, 0.4008, 0.3327], ["O", 0.6413, 0.223, 0.2071], ["O", 0.8991, 0.2186, 0.2583], ["O", 0.5221, 0.3225, 0.5122], ["O", 0.1547, 0.9951, 0.2856], ["O", 0.886, 0.2691, 0.9804], ["O", 0.2019, 0.5854, 0.9366], ["Sr", 0.1991, 0.7583, 0.6022], ["O", 0.2014, 0.2904, 0.7682], ["O", 0.6474, 0.5337, 0.6823], ["O", 0.9746, 0.1181, 0.7118], ["Sr", 0.7029, 0.6077, 0.391], ["Sr", 0.2424, 0.0674, 0.1204], ["Hf", 0.8492, 0.4184, 0.93], ["O", 0.9806, 0.4767, 0.031], ["Sr", 0.3488, 0.2117, 0.8792], ["O", 0.3807, 0.5239, 0.6699], ["O", 0.6982, 0.8354, 0.9246], ["Sr", 0.7911, 0.1923, 0.7378]]}, "run_times": ["r²SCAN and HSE06 on the channel's crystal in our DFT code (8 atoms): 296 s on 16 vCPUs (Intel Xeon).", "melt and quench of the insulator on the channel with PET-MAD, 10 runs (261 atoms): 684 to 2,355 s each on 16 vCPUs (AMD EPYC, Intel Xeon).", "r²SCAN relaxation of the stack in our DFT code, 10 runs (261 atoms): 625 to 1,396 s each on 16 vCPUs (AMD EPYC, Intel Xeon).", "melt, quench and vibrations of the glass with PET-MAD, on its energy's gradient, 6 runs (99 atoms): 1,680 to 2,573 s each on 4 vCPUs (Intel Xeon).", "r²SCAN relaxation of the glass in our DFT code, 6 runs (99 atoms): 107 to 550 s each on 16 vCPUs (AMD EPYC).", "levels of the glass in our DFT code, once with HSE06 and twice with dielectric-dependent PBE0, 6 runs (99 atoms): 433 to 685 s each on 16 vCPUs (AMD EPYC, Intel Xeon)."]}